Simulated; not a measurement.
{"formula": "CsNO3", "space_group": "P3_1", "property": "relaxed structure and ground state", "method": {"name": "optB88-vdW", "program": "VASP 6.6.1", "in_general": "The crystal is relaxed with density functional theory in VASP, a plane-wave PAW code, using optB88-vdW, a nonlocal van der Waals functional, with spin. DFT starts from a learned potential's guess (PET-MAD or PET-OMat) where that lies near the starting structure, and from the starting structure too where the guess goes far. A few collinear magnetic orders are tried wherever a moment survives, and the relaxation keeps the starting symmetry unless such an order lowers it. All this is at 0 K, for perfectly ordered crystals, without zero-point energy, spin–orbit coupling or a Hubbard U. VASP gives the energies, forces and stresses, and our own optimiser moves the atoms and the cell, with the stress corrected for the finite cutoff."}, "structure": {"cell": {"a": 10.822, "c": 7.665}, "sites": [["Cs", "3a", 0.0975, 0.2198, 0], ["Cs", "3a", 0.1108, 0.5556, 0.3479], ["Cs", "3a", 0.4464, 0.231, 0.3696], ["N", "3a", 0.0964, 0.8965, 0.1359], ["N", "3a", 0.1348, 0.597, 0.822], ["N", "3a", 0.4661, 0.2251, 0.9016], ["O", "3a", 0.014, 0.2378, 0.4294], ["O", "3a", 0.0672, 0.8147, 0.2656], ["O", "3a", 0.074, 0.4652, 0.7927], ["O", "3a", 0.1005, 0.6467, 0.9515], ["O", "3a", 0.1112, 0.1061, 0.3762], ["O", "3a", 0.2333, 0.6839, 0.7198], ["O", "3a", 0.4186, 0.307, 0.9411], ["O", "3a", 0.4224, 0.1461, 0.7685], ["O", "3a", 0.5607, 0.2222, -0.0017]], "relaxed_in": "optB88-vdW", "starting_structure": "a calculated one from the Materials Project", "before_relaxation": {"space_group": "P3_1", "cell": {"a": 10.846, "c": 7.681}, "sites": [["Cs", "3a", 0.099, 0.2217, 0], ["Cs", "3a", 0.1089, 0.5537, 0.3512], ["Cs", "3a", 0.4451, 0.2305, 0.3765], ["N", "3a", 0.0977, 0.8997, 0.1348], ["N", "3a", 0.136, 0.5983, 0.8257], ["N", "3a", 0.4677, 0.2278, 0.9083], ["O", "3a", 0.0091, 0.2324, 0.4275], ["O", "3a", 0.0718, 0.8179, 0.2624], ["O", "3a", 0.0745, 0.4668, 0.8003], ["O", "3a", 0.103, 0.6503, 0.9523], ["O", "3a", 0.1097, 0.1049, 0.3781], ["O", "3a", 0.2337, 0.6821, 0.7225], ["O", "3a", 0.4222, 0.3107, 0.9466], ["O", "3a", 0.4229, 0.1486, 0.7768], ["O", "3a", 0.561, 0.224, 0.0044]]}}, "values": {"volume_Å3_per_atom": 17.28, "density_g_per_cm3": 3.75, "formation_energy_eV_per_atom": -1.155, "band_gap_eV": 3.36, "least_direct_gap_eV": 3.38, "magnetic_order": "none"}, "notes_on_the_results": {"notes": ["Relaxed CsNO₃: space group P3_1, 45 atoms in the primitive cell, 17.28 Å³ per atom, 3.75 g/cm³", "Neighbours: Cs1 and Cs3 have 12 O at 3.09 to 3.57 Å [more O from 4.15 Å]. Cs2 has 11 O at 3.12 to 3.51 Å [1 more O at 3.72 Å]. N1, N2 and N3 have 3 O at 1.26 to 1.28 Å. O1, O2, O4, O5, O6, O7, O8 and O9 have 1 N at 1.26 to 1.28 Å and 4 Cs at 3.09 to 3.57 Å. O3 has 1 N at 1.26 Å and 3 Cs (1 at 3.12, 1 at 3.21 and 1 at 3.51 Å). The shortest Cs–N distance is 3.58 Å.", "Formation energy: −1.155 eV per atom, from bcc Cs (space group Im-3m), N₂ molecules and O₂ molecules.", "Magnetism: no moments survive from a start with parallel spins.", "Band gap (optB88-vdW): 3.36 eV, indirect, from Γ to L. The least direct gap is 3.38 eV, at L."]}, "run_times": {"this_calculation": ["The learned potential PET-MAD, first guess at the structure, which DFT may not use (45 atoms): 22 s on 4 vCPUs (Intel Xeon).", "VASP, optB88-vdW single point, 2 runs (45 atoms): 3.9 min (9 k-points, spin-polarised, light settings) and 11 min (36 k-points) on 32 vCPUs (AMD EPYC).", "The learned potential PET-OMat, finite-difference Hessian to precondition DFT's relaxation (45 atoms): 20 s on 4 vCPUs (AMD EPYC).", "VASP, optB88-vdW relaxation (45 atoms, 9 k-points, 4 steps): 9.0 min on 32 vCPUs (Intel Xeon).", "VASP, optB88-vdW single point with band energies (45 atoms, 12 k-points, bands at 29 k-points): 14 min on 32 vCPUs (AMD EPYC).", "Together these used 20 vCPU-hours."]}}